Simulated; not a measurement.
{"formula": "BaCaGeS4", "space_group": "P2_1/m", "property": "spin–orbit splittings at the band edges", "method": {"name": "r²SCAN with spin–orbit coupling", "program": "dft", "known_error": "In our tests on 11 semiconductors with no atom heavier than tellurium, r²SCAN's split-off energies were typically 5% under the measured ones (in Carrier and Wei, arXiv:cond-mat/0403409), while its gaps are usually too narrow, and its spin splittings have had only one test against measurement (Sakano et al., arXiv:1205.3005)."}, "notes": ["The bands, and so the gap, were made self-consistent with spin–orbit coupling, with no atom moved.", "The crystal has an inversion, which with time reversal keeps every level twofold, so no band's spins are split.", "Coordinates of k are in the reciprocal axes of the conventional cell.", "The remaining notes are on the crystal's structure and ground state.", "The gap in r²SCAN+rVV10 is typically 20 to 30% too narrow, by our tests."], "values": {"r²SCAN_gap_without_the_coupling_eV": 2.83, "r²SCAN_gap_with_the_coupling_eV": 2.83, "valence_top_at": "Γ", "conduction_bottom_at": "zone-boundary point k = (0.5, 0, 0)", "valence_spin_splitting_meV": 0, "valence_spin_splitting_coefficient_α_eV_Å": 0, "conduction_spin_splitting_meV": 0, "conduction_spin_splitting_coefficient_α_eV_Å": 0}, "structure": {"cell": {"a": 6.6, "b": 6.697, "c": 8.36, "beta": 107.79}, "sites": [["Ba", "2e", 0.2382, 0.25, 0.4342], ["Ca", "2e", 0.27, 0.25, 0.9452], ["Ge", "2e", 0.7217, 0.25, 0.8179], ["S", "2e", 0.9109, 0.25, 0.64], ["S", "2e", 0.9233, 0.25, 0.0789], ["S", "4f", 0.5004, 0.0051, 0.2319]], "relaxed_in": "r²SCAN+rVV10", "starting_structure": "a calculated one, made by putting other elements into a structure from the Materials Project or the Crystallography Open Database and relaxing it with the learned potential PET-OMat"}, "ground_state": {"method": "r²SCAN+rVV10", "program": "dft", "energy_above_hull_meV_per_atom": 11, "magnetic_order": "none"}, "notes_on_the_results": {"notes": ["Without the coupling, the conduction edge at the zone-boundary point k = (0.5, 0, 0) has three levels within 228 meV. With it, the second pair of levels there lies 219 meV higher than the first, and the third 229 meV higher. The closest fit to one threefold level has a split-off energy of 1.2 meV. That doesn't count as a value, since unrelated levels can fit so small an energy by chance.", "Without the coupling, the valence edge isn't a threefold level that lies clear of the other bands, so it gets no split-off energy."]}, "run_times": {"this_property": ["r²SCAN single point (14 atoms, 24 k-points): 12 s on 4 vCPUs (AMD EPYC).", "r²SCAN single point (14 atoms, 120 k-points): 11 s on 16 vCPUs (AMD EPYC).", "r²SCAN single point with band energies (14 atoms, 24 k-points, bands at 87 k-points): 19 s on 16 vCPUs (AMD EPYC).", "r²SCAN single point with band energies, 2 runs (14 atoms, 24 k-points): 15 s (bands at 11 k-points) and 23 s (bands at 38 k-points) on 4 vCPUs (AMD EPYC).", "r²SCAN+SOC single point with band energies (14 atoms, 24 k-points, with a search for the band edges over many further k-points): 19 s on 16 vCPUs (AMD EPYC).", "Together these used 16 vCPU-minutes."]}}